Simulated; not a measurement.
{"film": "amorphous In–Ga–Zn oxide (In:Ga:Zn = 3:2:1)", "defect": "one added H", "series": "Added H atoms in amorphous In–Ga–Zn oxide (In:Ga:Zn = 3:2:1), from site to site", "method": "Plane-wave PAW DFT in our DFT code, at the one k-point (¼, ¼, ¼) and at the film's own fixed lattice. r²SCAN found the structures, with the middle of a smooth cutoff at 330 eV in the searches and then at 540 eV. HSE06, DD-PBE0 and HISS are single points at those structures, at 510 eV. DD-PBE0 has 1/ε∞ = 0.267 of exact exchange, by the film's calculated ε∞, and HISS is a double range-separated hybrid. An even number of electrons was relaxed without spin, and then tested for a lower magnetic state in r²SCAN, but in the hybrids only at saddles with a narrow gap. \"HSE06, relaxed\" is no single point, but has each structure converged again in HSE06. At each charge DFT relaxed starting structures about the site, and for a full shell that stayed there a learned potential proposed more. The lowest form at the site was taken, which needn't be the lowest in the cell. Where hops were searched, it then settled, step by step, into any lower minimum that it reaches with its electrons kept, either over less than 0.2 eV or, if that minimum is no hop away, by a way no higher than its lowest hop. Values are for the settled form unless they say otherwise. H was searched throughout one sphere, of radius 3.5 Å about an O, so its forms lie at different places. At +1 it's a hydroxyl. At −1 it was searched as H⁻ on metal, and separately as a hydroxyl beside two electrons that metals trap within 4.2 Å of the H, and a level takes the lower of those in each method unless it says otherwise. That second search mostly began by drawing two metals together as the O between them made way. It had no learned potential, hops or settling, so how fast its form arises is unknown, and charge 0 wasn't started from it. A hop moves an O or H by over 1.5 Å to another site, or changes what an H is bonded to. It keeps any trapped electrons at every minimum and saddle on its way, and in r²SCAN has a barrier back of at least 0.15 eV. Its barrier is r²SCAN's highest saddle over the start, with no zero-point energy or correction for images. Where it has several, those within 0.1 eV of that one were tested too, and some lower ones, as where its prefactor is large. Its rate adds the waiting time over any of them that lengthens the wait by a quarter or more in some method. An untested one may still be the slowest. A rate is along that one way, and counts no time in any minimum but the start. A hop's end may fall further. A single hop may be undone, so these aren't the activation energies of diffusion. Climbing-image nudged elastic bands (NEBs) ran towards the likeliest neighbouring minima. A saddle was sought at each hump, and any that converged was relaxed down both sides, until saddles, or NEBs with no hump, joined the two ends, or a few rounds had run. The lowest hops found are given, with each sort of end in turn. Rates are from harmonic transition-state theory with quantum modes and no thermal expansion, times Skodje and Truhlar's tunnelling factor for a parabolic barrier. A prefactor is one saddle's rate divided by exp(−barrier/kT), so it includes the zero-point energy, which the barrier leaves out. Every method's rate has r²SCAN's prefactor, in which any other mode within 15 cm⁻¹ of zero counts as 15. The modes are the whole cell's, at the lower cutoff. Structures and charges are r²SCAN's. In, Ga and Zn count as bonded to O within 2.65, 2.35 and 2.5 Å, and to H within 2.45, 2.2 and 2.25. A bond to O is broken or made if it passes that by 0.15 Å on both sides. Coordinates are in Å from the O, the vacant site, the H or the middle of two H.", "film's_making": "The film is modelled by 8 cubic, periodic and stoichiometric cells of 174 atoms, with no surface and no hydrogen of their own. A learned potential cooled each from a melt, at 10 K/ps from 1,900 to 700 K, at no pressure. r²SCAN relaxed the cells to zero pressure, though a cube keeps a shear stress of about 1 GPa, and aged them: it put a vacancy (neutral, and +2) or a proton at each O, or a hydride beside each metal atom, relaxed, undid that and relaxed again, and kept any form that was over 0.04 eV lower with no O–O or metal–metal bond. A wider search can still find lower ones. A sputtered or ALD film isn't made so, and its structure may differ.", "known_errors": "At 34 sites r²SCAN's search was repeated with twice the effort and another seed. Of their 50 lowest barriers, 37 stayed within 0.05 eV. The rest moved by a median of 24%, and three several-fold, mostly as the defect began in another form. At the full cutoff and with opposite finite differences, 12 hops' r²SCAN prefactors moved by 0.08 of a decade (root mean square; 20%), but the harmonic approximation itself wasn't tested. Converged again in cells eight times as large, in r²SCAN at the lower cutoff, 61 barriers moved by 0.10 eV (root mean square; 12% of their mean), and most where the defect rearranges the film widely. Nine more had saddles whose filled level lay over r²SCAN's conduction edge or within 0.3 eV of it, and at least four of those ionised. Even with their electrons kept at the defect, the nine fell by 25% on average (17% in HSE06 at those structures), and two by over 75%. At the same structures, 31 r²SCAN barriers differed in VASP by 0.05 eV (root mean square; 6%). Against the RPA at the same structures, 36 barriers of defects with H were on average 12% lower in r²SCAN, and 7 to 8% in HSE06 and DD-PBE0, while HISS's scattered by 12%. For 24 of bare vacancies, the root mean square difference was 5% in HSE06 and DD-PBE0, 10% in r²SCAN and 14% in HISS. ", "lab_check": "We found no measurement of single hops in a film, or of H⁻'s, so only H⁺'s long-range diffusion was tested. For H⁺ in crystalline In₂O₃, HSE06's diffusivity at 450 °C was 6 times the measured one, within our bar of 30 times, but its activation energy was 44% (0.21 eV) too high, which misses our bar of 25%. In amorphous InGaZnO₄, HSE06's diffusivity (a geometric mean of eight cells) was off from four measured ones by a factor of 12 (from the logarithms' root mean square), within the bar of 30, being about 12 times too low at 100 °C and 19 times too high at 400. Its activation energy was 54% (0.44 eV) over the slope through those four, which misses the bar of 25%, and the other methods' were 46 to 68% over. The search was widened after the first comparison, in which HSE06 had a factor of 14 and 61%. The four are from one study, by way of a later paper's figure, of films rich in H whose ratio we took to be 1:1:1, and don't lie on one line: deuterium's slope up to 200 °C is 0.89 eV, and H's from 300 °C is 1.29. In crystalline ZnO, where we set no bar as measured slopes disagree, HSE06's diffusivity at 300 °C was about 85 times two measured ones, which traps may lower. Models of films' anneals and transistors' drift that were built on like calculations have missed their tests against measurements.", "cell": {"atoms": "In36 Ga24 Zn12 O102", "side_Å": 13.08, "film's_density_g/cm³": 6.15}, "site": "cell 2, site 109, an O that was chosen at random, apart from its cell's others", "charges": [{"charge": "+1", "start": {"hydrogen_is": "a hydroxyl", "hydrogen": [{"nearest_O_Å": 0.984, "next_O_Å": 1.89, "between_those_O_Å": 2.82, "nearest_O's_metals": "Ga at 2.05 Å (6 O), In at 2.26 Å (5 O), In at 2.54 Å (5 O)", "Bader_charge_e": 0.6}]}, "search": "18 relaxations at neighbouring places, 20 NEBs and 27 saddles", "hops": [{"hop": "the proton moves to another O", "saddles_on_the_way": 2, "H_moves_Å": [1.6], "film's_change": {"furthest_move": "Zn by 0.79 Å", "move_over_0.5_Å": "1 Zn", "bonds_broken": "1 Zn–O", "bonds_made": "1 Zn–O"}, "saddle": {"its_unstable_mode_moves_most": "H", "hydrogen": [{"nearest_O_Å": 1.177, "next_O_Å": 1.27, "between_those_O_Å": 2.39, "nearest_O's_metals": "Ga at 1.95 Å (4 O), In at 2.15 Å (5 O), In at 2.28 Å (6 O)", "Bader_charge_e": 0.61}], "atoms_within_3.5_Å_of_the_moving_H_xyz": "H 0.00 0.00 0.00; O 0.00 -1.17 -0.13; O -0.52 1.16 0.06; In -2.06 -0.45 0.55; Ga 1.39 -1.58 -1.44; O 1.49 0.52 2.03; Ga -1.08 1.65 -1.68; Ga -0.05 1.76 1.92; O -1.19 0.20 2.49; O -2.60 0.15 -1.40; O 1.91 -0.07 -2.35; Zn 2.89 -0.44 0.93; In -0.19 -3.01 0.98; O 2.54 -2.01 -0.09; O -0.86 0.68 -3.26; O -2.21 -2.39 1.22", "imaginary_wavenumber_cm⁻¹": 841}, "end": {"hydrogen_is": "a hydroxyl", "hydrogen": [{"nearest_O_Å": 0.98, "next_O_Å": 1.9, "between_those_O_Å": 2.66, "nearest_O's_metals": "Ga at 1.97 Å (5 O), Ga at 2.10 Å (6 O), In at 2.34 Å (6 O)", "Bader_charge_e": 0.6}]}, "end_over_the_start_eV": {"r²SCAN": 0.59, "HSE06": 0.65, "DD-PBE0": 0.67, "HISS": 0.8, "HSE06, relaxed": 0.66}, "barrier_eV": {"r²SCAN": 0.89, "HSE06": 0.98, "DD-PBE0": 1.01, "HISS": 1.21, "HSE06, relaxed": 0.99}, "barrier's_range_across_methods": {"eV": 0.32, "percent_of_their_mean": 32}, "zero-point_change_eV": -0.16, "rates": {"100 °C": {"prefactor_THz": 2200.0, "log10_of_the_rate_per_second": {"r²SCAN": 3.3, "HSE06": 2.1, "DD-PBE0": 1.7, "HISS": -1.0, "HSE06, relaxed": 2.0}, "range_in_decades": 4.4, "H's_rate_over_D's": 4.3}, "250 °C": {"prefactor_THz": 550.0, "log10_of_the_rate_per_second": {"r²SCAN": 6.2, "HSE06": 5.3, "DD-PBE0": 5.0, "HISS": 3.1, "HSE06, relaxed": 5.2}, "range_in_decades": 3.1, "H's_rate_over_D's": 2.8}, "400 °C": {"prefactor_THz": 280.0, "log10_of_the_rate_per_second": {"r²SCAN": 7.8, "HSE06": 7.1, "DD-PBE0": 6.9, "HISS": 5.4, "HSE06, relaxed": 7.1}, "range_in_decades": 2.4, "H's_rate_over_D's": 2.3}}}, {"hop": "the proton moves to another O", "saddles_on_the_way": 2, "H_moves_Å": [3.91], "film's_change": {"furthest_move": "Zn by 0.81 Å", "move_over_0.5_Å": "1 Zn", "bonds_broken": "1 Zn–O", "bonds_made": "1 Zn–O"}, "saddle": {"its_unstable_mode_moves_most": "H", "hydrogen": [{"nearest_O_Å": 1.177, "next_O_Å": 1.23, "between_those_O_Å": 2.4, "nearest_O's_metals": "Ga at 1.96 Å (5 O), In at 2.23 Å (5 O), In at 2.26 Å (5 O)", "Bader_charge_e": 0.58}], "atoms_within_3.5_Å_of_the_moving_H_xyz": "H 0.00 0.00 0.00; O 0.37 -0.65 -0.91; O -0.45 0.67 0.92; Ga -1.20 0.33 -1.56; Ga 0.94 0.07 1.90; In -0.46 -2.36 0.25; In 1.95 0.91 -1.34; O -2.12 -1.26 -0.70; O 2.46 0.40 0.69; O 0.04 1.78 -1.88; O 0.88 -1.74 1.87; Zn -1.94 1.91 1.16; O -2.59 1.42 -0.73", "imaginary_wavenumber_cm⁻¹": 579}, "end": {"hydrogen_is": "a hydroxyl", "hydrogen": [{"nearest_O_Å": 0.969, "next_O_Å": 2.28, "between_those_O_Å": 2.82, "nearest_O's_metals": "Ga at 1.86 Å (4 O), Zn at 2.04 Å (5 O)", "Bader_charge_e": 0.58}]}, "end_over_the_start_eV": {"r²SCAN": 0.83, "HSE06": 0.91, "DD-PBE0": 0.93, "HISS": 1.06, "HSE06, relaxed": 0.91}, "barrier_eV": {"r²SCAN": 1.21, "HSE06": 1.25, "DD-PBE0": 1.26, "HISS": 1.34, "HSE06, relaxed": 1.25}, "barrier's_range_across_methods": {"eV": 0.13, "percent_of_their_mean": 10}, "zero-point_change_eV": -0.12, "rates": {"100 °C": {"prefactor_THz": 450.0, "log10_of_the_rate_per_second": {"r²SCAN": -1.7, "HSE06": -2.2, "DD-PBE0": -2.4, "HISS": -3.5, "HSE06, relaxed": -2.2}, "range_in_decades": 1.8, "H's_rate_over_D's": 2.8}, "250 °C": {"prefactor_THz": 190.0, "log10_of_the_rate_per_second": {"r²SCAN": 2.6, "HSE06": 2.3, "DD-PBE0": 2.1, "HISS": 1.3, "HSE06, relaxed": 2.2}, "range_in_decades": 1.3, "H's_rate_over_D's": 2.2}, "400 °C": {"prefactor_THz": 120.0, "log10_of_the_rate_per_second": {"r²SCAN": 5.0, "HSE06": 4.7, "DD-PBE0": 4.6, "HISS": 4.0, "HSE06, relaxed": 4.7}, "range_in_decades": 1.0, "H's_rate_over_D's": 1.9}}}, {"hop": "the proton moves to another O", "saddles_on_the_way": 3, "at_the_highest": "H turns on its O", "H_moves_Å": [4.08], "film's_change": {"furthest_move": "Zn by 0.95 Å", "move_over_0.5_Å": "1 Zn and 1 O", "bonds_broken": "1 In–O and 1 Zn–O", "bonds_made": "2 In–O and 1 Zn–O"}, "saddle": {"its_unstable_mode_moves_most": "H", "hydrogen": [{"nearest_O_Å": 0.967, "next_O_Å": 2.22, "between_those_O_Å": 3.06, "nearest_O's_metals": "In at 2.06 Å (4 O), In at 2.15 Å (5 O)", "Bader_charge_e": 0.57}], "atoms_within_3.5_Å_of_the_moving_H_xyz": "H 0.00 0.00 0.00; O 0.66 -0.46 0.53; O -1.89 1.16 0.07; Zn -1.51 0.36 -1.64; In 1.10 0.75 2.13; In -0.04 -2.43 1.05; O -0.85 -1.44 -2.12; O -0.13 1.82 -2.01; In -0.47 2.97 -0.29; O 0.01 2.53 1.74; O -2.17 -2.13 0.53; In -2.87 -0.28 1.44; O -1.45 0.42 2.96; O 1.83 -0.16 -2.94; O 0.47 -3.38 -0.68", "imaginary_wavenumber_cm⁻¹": 227}, "end": {"hydrogen_is": "a hydroxyl", "hydrogen": [{"nearest_O_Å": 0.969, "next_O_Å": 2.76, "between_those_O_Å": 2.98, "nearest_O's_metals": "In at 2.11 Å (5 O), Zn at 2.13 Å (4 O), In at 2.34 Å (6 O)", "Bader_charge_e": 0.59}]}, "end_over_the_start_eV": {"r²SCAN": 0.74, "HSE06": 0.87, "DD-PBE0": 0.89, "HISS": 1.07, "HSE06, relaxed": 0.89}, "barrier_eV": {"r²SCAN": 1.4, "HSE06": 1.52, "DD-PBE0": 1.54, "HISS": 1.75, "HSE06, relaxed": 1.54}, "barrier's_range_across_methods": {"eV": 0.36, "percent_of_their_mean": 23}, "zero-point_change_eV": -0.07, "other_saddles_that_slow_it": [{"over_r²SCAN's_highest_eV": {"r²SCAN": -0.02, "HSE06": -0.03, "DD-PBE0": -0.03, "HISS": -0.02}, "imaginary_wavenumber_cm⁻¹": 50, "zero-point_change_eV": -0.05, "prefactor_THz": {"100 °C": 14.0, "250 °C": 11.0, "400 °C": 9.9}}], "rates": {"100 °C": {"prefactor_THz": 120.0, "log10_of_the_rate_per_second": {"r²SCAN": -5.5, "HSE06": -7.1, "DD-PBE0": -7.4, "HISS": -10.4, "HSE06, relaxed": -7.3}, "range_in_decades": 4.8, "H's_rate_over_D's": 1.1}, "250 °C": {"prefactor_THz": 95.0, "log10_of_the_rate_per_second": {"r²SCAN": -0.3, "HSE06": -1.4, "DD-PBE0": -1.7, "HISS": -3.8, "HSE06, relaxed": -1.6}, "range_in_decades": 3.4, "H's_rate_over_D's": 1.1}, "400 °C": {"prefactor_THz": 88.0, "log10_of_the_rate_per_second": {"r²SCAN": 2.6, "HSE06": 1.7, "DD-PBE0": 1.6, "HISS": -0.1, "HSE06, relaxed": 1.6}, "range_in_decades": 2.7, "H's_rate_over_D's": 1.1}}, "notes": ["Its rates, and H's over D's (in r²SCAN), count the other saddle given too, while the barrier and the prefactor beside them are those of r²SCAN's highest alone. A height over it is from single points at both saddles, as the search left them, with spin tested only at a narrow gap. Relaxed HSE06 takes HSE06's."]}]}, {"charge": "−1", "start": {"hydrogen_is": "H on metal", "hydrogen": [{"nearest_O_Å": 2.472, "its_metals": "In at 1.87 Å (5 O), In at 2.00 Å (5 O)", "Bader_charge_e": -0.45}]}, "search": "40 relaxations at neighbouring places, 17 NEBs and 18 saddles", "ionising": "It can give electrons to the conduction band, as it becomes a hydroxyl. In r²SCAN the lowest such way found has its top 0.99 eV over the start. That is only an upper bound, and has no rate, since the band lies well over its true edge at this k-point.", "hops": [{"hop": "H moves among the metals", "saddles_on_the_way": 1, "H_moves_Å": [3.39], "film's_change": {"furthest_move": "Ga by 0.89 Å", "move_over_0.5_Å": "2 Ga, 1 O and 1 Zn", "bonds_broken": "2 In–O, 3 Ga–O and 1 Zn–O", "bonds_made": "1 In–O and 1 Zn–O"}, "saddle": {"its_unstable_mode_moves_most": "H", "hydrogen": [{"nearest_O_Å": 2.483, "its_metals": "In at 2.00 Å (5 O), In at 2.19 Å (6 O)", "Bader_charge_e": -0.48}], "atoms_within_3.5_Å_of_the_moving_H_xyz": "H 0.00 0.00 0.00; In 0.65 -1.32 1.36; In -1.10 1.19 -1.48; O 0.60 0.23 -2.40; O -0.79 2.37 0.29; O 0.97 0.55 2.37; O -1.45 -1.78 1.27; O 1.09 -2.35 -0.47; Ga 0.06 2.00 1.90; In 2.21 -0.84 -1.51; O -2.67 -0.24 -1.37; Ga -2.65 -1.52 -0.04; O 2.10 2.32 -1.05; O 3.40 -0.14 0.14", "imaginary_wavenumber_cm⁻¹": 104}, "end": {"hydrogen_is": "H on metal", "hydrogen": [{"nearest_O_Å": 2.37, "its_metals": "Ga at 1.58 Å (3 O)", "Bader_charge_e": -0.44}]}, "end_over_the_start_eV": {"r²SCAN": -0.07, "HSE06": -0.15, "DD-PBE0": -0.17, "HISS": -0.39}, "barrier_eV": {"r²SCAN": 0.47, "HSE06": 0.48, "DD-PBE0": 0.48, "HISS": 0.47}, "barrier's_range_across_methods": {"eV": 0.02, "percent_of_their_mean": 4}, "zero-point_change_eV": -0.05, "rates": {"100 °C": {"prefactor_THz": 190.0, "log10_of_the_rate_per_second": {"r²SCAN": 7.9, "HSE06": 7.7, "DD-PBE0": 7.7, "HISS": 8.0}, "range_in_decades": 0.2, "H's_rate_over_D's": 1.4}, "250 °C": {"prefactor_THz": 160.0, "log10_of_the_rate_per_second": {"r²SCAN": 9.6, "HSE06": 9.5, "DD-PBE0": 9.5, "HISS": 9.7}, "range_in_decades": 0.2, "H's_rate_over_D's": 1.2}, "400 °C": {"prefactor_THz": 140.0, "log10_of_the_rate_per_second": {"r²SCAN": 10.6, "HSE06": 10.5, "DD-PBE0": 10.5, "HISS": 10.7}, "range_in_decades": 0.1, "H's_rate_over_D's": 1.2}}}, {"hop": "H moves among the metals", "saddles_on_the_way": 1, "H_moves_Å": [3.5], "film's_change": {"furthest_move": "O by 1.41 Å", "move_over_0.5_Å": "5 O", "bonds_broken": "2 In–O, 2 Ga–O and 1 Zn–O", "bonds_made": "3 In–O"}, "saddle": {"its_unstable_mode_moves_most": "H", "hydrogen": [{"nearest_O_Å": 2.27, "its_metals": "In at 1.84 Å (5 O)", "Bader_charge_e": -0.42}], "atoms_within_3.5_Å_of_the_moving_H_xyz": "H 0.00 0.00 0.00; In -1.61 0.69 0.55; O 2.13 -0.53 -0.60; Ga 1.28 -1.87 0.45; O 0.31 0.72 2.24; O -1.87 0.36 -1.55; In 2.15 1.03 0.98; O 1.24 2.13 -0.76; In -0.20 1.42 -2.30; O -1.90 -1.24 1.50; O -0.16 -2.73 -0.31; Zn -0.07 -2.18 -2.15; O 1.19 -1.83 2.25; O 0.48 -0.50 -3.09; O -1.28 2.68 1.26; Ga -1.72 -2.86 0.76; In -0.74 -0.89 3.24", "imaginary_wavenumber_cm⁻¹": 140}, "end": {"hydrogen_is": "H on metal", "hydrogen": [{"nearest_O_Å": 2.302, "its_metals": "Ga at 1.56 Å (3 O), In at 2.15 Å (6 O)", "Bader_charge_e": -0.43}]}, "end_over_the_start_eV": {"r²SCAN": 0.03, "HSE06": 0.12, "DD-PBE0": 0.13, "HISS": 0.16}, "barrier_eV": {"r²SCAN": 1.13, "HSE06": 1.11, "DD-PBE0": 1.12, "HISS": 1.12}, "barrier's_range_across_methods": {"eV": 0.02, "percent_of_their_mean": 2}, "zero-point_change_eV": -0.02, "rates": {"100 °C": {"prefactor_THz": 48.0, "log10_of_the_rate_per_second": {"HSE06": -1.3, "DD-PBE0": -1.4, "HISS": -1.4}, "range_in_decades": 0.1, "H's_rate_over_D's": 1.2}, "250 °C": {"prefactor_THz": 47.0, "log10_of_the_rate_per_second": {"HSE06": 3.0, "DD-PBE0": 2.9, "HISS": 2.9}, "range_in_decades": 0.1, "H's_rate_over_D's": 1.1}, "400 °C": {"prefactor_THz": 46.0, "log10_of_the_rate_per_second": {"HSE06": 5.4, "DD-PBE0": 5.3, "HISS": 5.3}, "range_in_decades": 0.1, "H's_rate_over_D's": 1.1}}, "notes": ["At the saddle, in r²SCAN, the highest filled level lies over the conduction edge or within 0.3 eV of it, so in a larger cell the band may take its electrons."]}], "notes": ["At the start, relaxing in HSE06 led to another structure, with a move of 0.6 Å, so that has no value."]}], "note_on_the_runs": "A run of rough relaxations has up to four, with the time of all and the steps of the longest.", "run_times": ["rough r²SCAN relaxations of a search, in our DFT code, 16 runs (175 atoms): 136 to 583 s each on 8 vCPUs (AMD EPYC).", "rough r²SCAN bands, with their saddles and descents, in our DFT code, 37 runs (175 atoms): 65 to 2,213 s each on 8 vCPUs (AMD EPYC).", "r²SCAN saddle search and single point, in our DFT code, 6 runs (175 atoms): 199 to 510 s each on 8 vCPUs (AMD EPYC).", "single points in HSE06, DD-PBE0, HISS, with the search for lower states, in our DFT code, 10 runs (175 atoms): 38 to 98 s each on one H200.", "HSE06 saddle search and single point, in our DFT code, 5 runs (175 atoms): 29 to 40 s each on one H200.", "r²SCAN relaxation and single point, in our DFT code, 5 runs (175 atoms): 158 to 272 s each on 8 vCPUs (AMD EPYC).", "HSE06 relaxation and single point, in our DFT code, 5 runs (175 atoms): 21 to 23 s each on one H200.", "the whole cell's rough r²SCAN force constants, by finite differences, in our DFT code, 7 runs (175 atoms): 184 to 202 s each on one H200.", "the whole cell's rough r²SCAN force constants, by finite differences, in our DFT code (175 atoms): 198 s on one H100.", "single points in r²SCAN, HSE06, DD-PBE0, HISS, with the search for lower states, in our DFT code, 2 runs (175 atoms): 45 to 54 s each on one H100."]}